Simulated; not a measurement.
{"formula": "Au5Sb", "space_group": "P4/mmm", "property": "relaxed structure and formation energy", "method": {"name": "r²SCAN", "program": "dft", "known_error": "On alloys and other crystals with few anions or none in our tests, it missed measured formation enthalpies by 0.05 eV per atom and volumes by 1.5% on average. Its competing phases and elements may have used any of our builds. Put on one zero, their energies agreed within 0.13 meV per atom in nine of ten, but about one magnetic run in fifty ended in another state."}, "notes": ["A learned potential took the relaxation's first steps, and DFT finished it. No distortion of lower symmetry was looked for, except any that an order of spins or orbitals brings, so the crystal may be unstable against one.", "The values with spin–orbit coupling rest on a further run, with no atom moved. All the others leave it out.", "The hull is built from a list of measured and predicted phases of these elements, in the same method. Most of those were relaxed by a learned potential and then loosely by DFT, which in a few left the potential's cell as it was.", "In our tests the cohesive energies of 22 transition metals missed by 0.4 eV per atom on average, and a compound carries its elements' errors in proportion.", "The states at the Fermi level are averaged over about 0.1 eV.", "A label such as Au1 counts that element's sites, in the structure's order.", "The formation energy is relative to fcc Au and rhombohedral Sb."], "structure": {"cell": {"a": 3.637, "c": 8.617}, "sites": [["Au", "1a", 0, 0, 0], ["Au", "2g", 0, 0, 0.3254], ["Au", "2h", 0.5, 0.5, 0.1624], ["Sb", "1d", 0.5, 0.5, 0.5]], "relaxed_in": "r²SCAN", "before_relaxation": {"source": "a calculated one from the Alexandria database", "space_group": "P4/mmm", "cell": {"a": 3.619, "c": 8.914}, "sites": [["Au", "1a", 0, 0, 0], ["Au", "2g", 0, 0, 0.3262], ["Au", "2h", 0.5, 0.5, 0.162], ["Sb", "1d", 0.5, 0.5, 0.5]]}}, "values": {"formation_energy_eV_per_atom": 0.07, "energy_above_hull_meV_per_atom": 85, "cohesive_energy_eV_per_atom": 3.21, "band_gap_eV": 0.0, "states_at_fermi_level_per_eV_per_atom": 0.25, "unenhanced_sommerfeld_coefficient_mJ_per_K2_per_mol_of_atoms": 0.59, "density_g_per_cm3": 16.12, "volume_Å3_per_atom": 19.0, "magnetic_order": "none", "formation_energy_with_spin_orbit_eV_per_atom": 0.078, "band_gap_with_spin_orbit_eV": 0.0, "states_at_fermi_level_with_spin_orbit_per_eV_per_atom": 0.26, "dimensions_of_bonding": 3, "is_polar": false, "nearest_neighbours_Å": {"Au–Au": 2.8, "Au–Sb": 2.91}, "neighbours": {"Au1": "10 Au (2 at 2.80 and 8 at 2.93 Å)", "Au2": "6 Au (1 at 2.80, 4 at 2.93 and 1 at 3.01 Å) and 4 Sb at 2.98 Å", "Au3": "9 Au (1 at 2.80 and 8 at 2.93 Å) and 1 Sb at 2.91 Å", "Sb": "10 Au (2 at 2.91 and 8 at 2.98 Å)"}, "shortest_distances_of_other_pairs_Å": {"Sb–Sb": 3.64}, "lowest_mixture_of_other_formulas": [{"formula": "Au", "share_of_atoms": 0.75}, {"formula": "AuSb2", "space_group": "Pa-3", "share_of_atoms": 0.25, "formation_energy_eV_per_atom": -0.059, "structure_is_from": "the Materials Project"}], "energy_above_that_mixture_meV_per_atom": 85}, "notes_on_the_results": {"notes": ["Another structure of this formula, one from Alexandria in space group P-62m, lies 2 meV per atom below the crystal, which counts as a tie, and has nearly the same volume.", "No lower state came from starting with parallel spins."]}, "run_times": {"relaxation_and_ground_state": ["The learned potential PET-MAD, first guess at the structure, which DFT may not use (6 atoms): 10 s on 4 vCPUs (Intel Xeon).", "r²SCAN single point, 5 runs (6 atoms): from 6 s (72 k-points, spin-polarised) to 13 s (768 k-points) on 4 vCPUs (Intel Xeon), summing to 45 s.", "r²SCAN relaxation (6 atoms, 294 k-points, 5 steps): 11 s on 4 vCPUs (Intel Xeon).", "r²SCAN single point with band energies (6 atoms, 384 k-points, bands at 198 k-points): 19 s on 4 vCPUs (Intel Xeon).", "r²SCAN single point with density of states (6 atoms, 216 k-points, 1,728-point k-mesh for the density of states): 17 s on 4 vCPUs (Intel Xeon).", "r²SCAN+SOC single point with density of states (6 atoms, 216 k-points, 1,728-point k-mesh for the density of states): 13 s on 16 vCPUs (Intel Xeon).", "Together these used 10 vCPU-minutes."]}}